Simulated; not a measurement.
{"step": "Mo(PF3)6* → Mo(PF3)5* + PF3*", "face": "tetragonal MoSi₂(112)", "about": "Part of a network of reactions for the thermal atomic layer deposition of MoSi2 on itself. The slab was cut from the crystal at rev-vdW-DF2's lattice (a = 3.215, c = 7.867 Å), and is 8.3 Å thick, with its lowest 57% of atoms held and Si outermost. In rev-vdW-DF2 it had the lowest surface energy of 19 endings of 9 low-index faces that aren't polar, each in its smallest cell, at chemical potentials midway between those of the film's equilibria with its two neighbouring solids. In rev-vdW-DF2's tests of this slab with Cl, CO and an adatom, a finer k-mesh than the energies' moved an energy of adsorption by up to 0.02 eV (1.8%), a wider cell (where the site was the same) by 0.03 eV (2.3%), and more held layers by 0.09 eV (7.4%), where the percentages are of those energies' mean size. Its outer atoms shift off their symmetric places, in patterns that lie within 0.02 eV a cell of one another. The film is taken to be this form of the crystal, though it may grow in another, or be amorphous.", "method": "Plane-wave PAW DFT in our DFT code. rev-vdW-DF2 made the structures and vibrations, from starts that learned potentials proposed, and r²SCAN+rVV10, optB88-vdW and RPBE are single points on those structures. optB88-vdW is close kin to rev-vdW-DF2, so their agreement shows little, and RPBE has no dispersion, so it binds large fragments too weakly. A star marks what is adsorbed. Each fragment is alone in its cell on a clean face, where a film that grows is crowded and rough. Energies are electronic, with no zero-point energy unless they say so. The slab is Mo32Si80, with its lowest 64 atoms held, in a cell of 1.65 nm² by 30 Å, with a dipole correction. Its k-mesh is 2×2 shifted for structures and 2×2 shifted for energies, which are extrapolated from a Gaussian smearing of 0.2 eV. Each energy had a search for lower electronic states. rev-vdW-DF2's also tested for a magnet, and the other methods have spin only where it found one. Wavenumbers are with the slab held still, so by the reduced mass the stretch of a bond to one of its atoms is too low, by up to about half where that atom is much the lighter. Reactants and products are each at their lowest found, and apart, from runs that aren't among those timed here. For a metal complex that any cycle doses, a whole silane, H2, O2, O3 and N2O, that is only among the forms in which it lands from the gas. Free molecules and solids were relaxed in rev-vdW-DF2 too, in cells and meshes of their own, and each method has one cutoff for them and the slab. Atoms count as bonded within 1.22 times the sum of their covalent radii plus 0.1 Å, and hollows of different stacking aren't told apart.", "search": "The learned potential PET-MAD began 18 scans and 40 guesses with the bonds half made, and refined the lowest, which it also tried at 24 other places. Another learned potential climbed from 32 copies of the lowest tops. DFT tried 4 of the lowest paths, and a lower one may exist. Moves between sites and conformers are taken to be faster than the step. One calculator jumped between all these structures, which is the likely cause of any warning on its trajectory's energy.", "known_errors": ["Against 15 barriers of small molecules on Ru, Rh, Ir and NiAl, derived from measurements (three are those of functionals that match molecular beams, one of them RPBE), the mean absolute error was 0.41 eV (46% of the mean size) in rev-vdW-DF2, 0.50 (55%) in r²SCAN+rVV10, 0.35 (39%) in optB88-vdW and 0.16 (18%) in RPBE. On average rev-vdW-DF2 put the 7 from the gas 0.56 eV (77%) too low, the 5 splittings on the surface 0.29 eV (31%) too low and the 3 recombinations 0.28 eV (22%) too high. In rev-vdW-DF2, 29 differences between them of over 0.2 eV (0.87 on average) were 58% off, and 86% had the right sign. So rev-vdW-DF2 missed our pass mark (0.2 eV and 25%, with differences under 50% off and 85% right in sign). RPBE met it. Trends between faces are barely tested. No measured case had a halogen, a precursor or a large ligand, or was on Mo or a silicide.", "In all 26 whole reactions that were checked against tabulated enthalpies (of metal halides, carbonyls and RuO₄), all four methods put the way from the gaseous precursor to the film too far uphill, by a mean 1.6 to 1.9 eV a molecule (47% to 57% of the mean size). Their spread doesn't show this error, and how it's shared among the steps is unknown.", "A random 162 steps were searched again on PET-MAD alone, about three times as hard and from another seed. In rev-vdW-DF2 its top was over 0.1 eV lower (about 14% of a typical barrier) in 24, and that much higher in 11. Only 10 of the lower ones were converged saddles that lead to the products, and those were at most 0.5 eV lower.", "As a test of the program alone, VASP made r²SCAN+rVV10 single points on the same structures for 1099 steps of smaller fragments without spin. Its barriers differed from our DFT code's by a mean 0.004 eV (0.6% of their mean size), and by at most 0.03."], "outcome": "The top is a saddle that was converged on DFT's forces, with a negative curvature along its mode. DFT relaxations from its two sides gave the structures before and after it. Those could stop at 0.05 eV/Å, so either may be a shelf and no true minimum.", "top_above_the_reactants_eV": {"rev-vdW-DF2": 1.35, "r²SCAN+rVV10": 1.48, "optB88-vdW": 1.25, "RPBE": 1.63, "range": "0.38 eV, 27% of their mean size (0.23 eV without RPBE)"}, "top_above_the_free_molecule_eV": {"rev-vdW-DF2": 0.83, "r²SCAN+rVV10": 0.84, "optB88-vdW": 0.51, "RPBE": 1.97, "range": "1.46 eV, 141% of their mean size (0.33 eV without RPBE)", "signs": "agree"}, "reaction_energy_eV": {"rev-vdW-DF2": -0.23, "r²SCAN+rVV10": -0.14, "optB88-vdW": -0.24, "RPBE": 0.88, "range": "1.12 eV, 301% of their mean size (0.10 eV without RPBE)", "signs": "differ, but only by RPBE's"}, "rates": {"about": "By transition-state theory, at kT/h over the highest in free energy of the top and the two sides, with no tunnelling, diffusion or count of equivalent paths. Where two fragments meet, a constant is per site, and is to be multiplied by both coverages. The adsorbate's atoms vibrate harmonically on a rigid slab, with imaginary modes and those under 50 cm⁻¹ raised to that, which understates the entropy of what is loosely bound.", "°C": [200, 300, 400], "forward": {"rev-vdW-DF2_zero_point_change_to_the_top_eV": -0.05, "rev-vdW-DF2_prefactor_over_the_top_at_300_°C_per_s": "6.2e+12", "log10_rate_constant_per_s": {"rev-vdW-DF2": [-1.1, 1.4, 3.1], "r²SCAN+rVV10": [-2.5, 0.2, 2.1], "optB88-vdW": [0.0, 2.2, 3.9], "RPBE": [-4.1, -1.1, 1.0], "range": [4.1, 3.3, 2.9], "range_without_RPBE": [2.5, 2.0, 1.8]}}, "backward": {"rev-vdW-DF2_zero_point_change_to_the_top_eV": -0.02, "rev-vdW-DF2_prefactor_over_the_top_at_300_°C_per_s": "3.4e+13", "log10_rate_constant_per_s": {"rev-vdW-DF2": [-3.1, -0.2, 1.9], "r²SCAN+rVV10": [-3.6, -0.6, 1.6], "optB88-vdW": [-2.2, 0.6, 2.5], "RPBE": [5.7, 7.1, 8.1], "range": [9.3, 7.7, 6.5], "range_without_RPBE": [1.4, 1.2, 0.9]}}, "from_the_gas": {"about": "Of an ideal gas that is trapped at every collision, and then either leaves or takes this step, on 15 sites a nm².", "collisions_per_site_and_s_at_10_Pa": [3200.0, 2900.0, 2700.0], "log10_chance_per_collision": {"rev-vdW-DF2": [-14.0, -12.3, -11.0], "r²SCAN+rVV10": [-14.0, -12.3, -11.1], "optB88-vdW": [-10.6, -9.5, -8.6], "RPBE": [-26.1, -22.3, -19.5], "range": [15.5, 12.8, 10.9], "range_without_RPBE": [3.4, 2.8, 2.5]}}}, "in_rev-vdW-DF2": {"apart": {"Mo(PF3)6*": "no bond to the slab", "Mo(PF3)5*": "Mo to 1 Si", "PF3*": "P to 1 Mo and 1 Si"}, "along_the_path": {"before": {"eV_against_the_top_on_the_structures_mesh": -1.31, "parting_Mo1–P19_Å": 2.38, "bonded": "no bond to the slab"}, "top": {"eV_against_the_top_on_the_structures_mesh": 0.0, "parting_Mo1–P19_Å": 3.65, "bonded": "no bond to the slab"}, "after": {"eV_against_the_top_on_the_structures_mesh": -1.48, "parting_Mo1–P19_Å": 6.59, "bonded": "Mo to 1 Si"}}, "at_the_top": {"bonds_to_the_slab_Å": "none, and the nearest contact is 3.11 Å", "own_bonds_Å": {"Mo1–P3": 2.37, "F2–P3": 1.59, "P3–F4": 1.57, "P3–F5": 1.58, "Mo1–P7": 2.35, "F6–P7": 1.58, "P7–F8": 1.59, "P7–F9": 1.59, "Mo1–P11": 2.36, "F10–P11": 1.59, "P11–F12": 1.58, "P11–F13": 1.58, "Mo1–P15": 2.37, "F14–P15": 1.57, "P15–F16": 1.59, "P15–F17": 1.58, "F18–P19": 1.59, "P19–F20": 1.59, "P19–F21": 1.59, "Mo1–P23": 2.26, "F22–P23": 1.58, "P23–F24": 1.59, "P23–F25": 1.58}, "bader_charge_e": -0.31, "bader_charges_e": {"Mo1": 0.61, "F2": -0.8, "P3": 2.23, "F4": -0.78, "F5": -0.79, "F6": -0.79, "P7": 2.2, "F8": -0.81, "F9": -0.81, "F10": -0.81, "P11": 2.19, "F12": -0.79, "F13": -0.81, "F14": -0.79, "P15": 2.23, "F16": -0.8, "F17": -0.79, "F18": -0.8, "P19": 2.34, "F20": -0.79, "F21": -0.81, "F22": -0.79, "P23": 2.22, "F24": -0.79, "F25": -0.79}, "work_function_eV": {"clean": 4.59, "with_it": 5.28}, "largest_move_of_a_slab_atom_Å": 0.16, "wavenumbers_cm-1": "37i 9 13 17 22 26 32 34 41 43 49 58 62 63 70 71 75 77 84 88 90 90 99 107 169 170 174 190 196 199 200 206 210 216 221 224 307 311 316 318 335 339 345 347 358 361 364 371 388 391 399 449 466 469 480 488 510 758 760 765 782 783 785 796 798 799 803 804 808 815 826 826 846 854 888", "structure_Å": "Mo1 0.00 0.00 4.37; F2 2.14 2.69 4.33; P3 1.11 1.90 5.25; F4 1.99 1.81 6.55; F5 0.24 3.15 5.67; F6 -1.65 -2.97 4.54; P7 -1.14 -1.87 3.52; F8 -2.50 -1.73 2.72; F9 -0.41 -2.87 2.52; F10 -0.96 2.82 2.62; P11 -1.50 1.55 3.41; F12 -2.44 2.36 4.40; F13 -2.64 1.13 2.39; F14 2.26 -1.11 6.73; P15 1.42 -1.54 5.46; F16 2.60 -2.26 4.66; F17 0.79 -2.86 6.07; F18 4.38 -1.04 2.66; P19 3.39 0.15 3.03; F20 3.91 0.35 4.53; F21 4.22 1.35 2.39; F22 -1.48 1.19 7.13; P23 -1.37 -0.06 6.16; F24 -2.92 -0.27 5.94; F25 -1.19 -1.15 7.29"}}, "notes": ["Mo(PF3)6* is taken as it lands from the gas, with no full bond from its Mo to the slab. A form with one may be much lower, and may be the one in which it lands on another face.", "Whatever has over nine atoms other than H is in a wider cell than the rest. Each energy is taken against its own cell's clean slab.", "In RPBE the reactant lies above the free molecule at this structure, so that method's rates here mean little."], "run_times": ["a search for a fragment's poses with the learned potential PET-MAD (137 atoms): 2,255 s on 16 vCPUs (AMD EPYC).", "a search for a step's saddles with the learned potential PET-MAD (137 atoms): 2,816 s on 16 vCPUs (AMD EPYC).", "rev-vdW-DF2 search for a saddle and its ends in our DFT code, with the learned potential PET-MAD choosing the steps, 2 runs (137 atoms): 1,469 to 3,432 s each on 16 vCPUs (AMD EPYC).", "rev-vdW-DF2 relaxation of a slab in our DFT code (112 atoms): 64 s on 16 vCPUs (AMD EPYC).", "rev-vdW-DF2 single point on a slab in our DFT code, with a search for lower electronic states, 3 runs (112 to 137 atoms): 45 to 347 s each on 16 vCPUs (AMD EPYC).", "r²SCAN+rVV10 single point on a slab in our DFT code, with a search for lower electronic states, 2 runs (112 to 137 atoms): 149 to 252 s each on 16 vCPUs (AMD EPYC).", "optB88-vdW single point on a slab in our DFT code, with a search for lower electronic states, 2 runs (112 to 137 atoms): 51 to 92 s each on 16 vCPUs (AMD EPYC).", "RPBE single point on a slab in our DFT code, with a search for lower electronic states, 2 runs (112 to 137 atoms): 47 to 51 s each on 16 vCPUs (AMD EPYC).", "searches for saddles and their ends with a learned potential, and not DFT (137 atoms): 46 s on one shared H100.", "rev-vdW-DF2 force constants of an adsorbate by finite differences in our DFT code, 5 runs (137 atoms): 994 to 1,285 s each on 16 vCPUs (AMD EPYC)."]}